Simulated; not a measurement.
{"film": "amorphous In–Ga–Zn oxide (In:Ga:Zn = 2:3:1)", "defect": "one H in an oxygen vacancy", "method": "Plane-wave PAW DFT in VASP 6.6.1, with the potentials In_d, Ga_d_GW, Zn, O and H, at 450 eV, in a periodic amorphous cell of about 72 metal atoms, made self-consistent at the one k-point (¼, ¼, ¼). Each run begins with a rough one in PBEsol, which in a charged cell gives a BRMIX warning, as it starts from neutral atoms. Every run is a single point at a structure that r²SCAN relaxed in our DFT code, in a cell that a learned potential had quenched. A defect's structure is a minimum from a search about one site. It needn't be the lowest there, nor its charge the stable one. The cell has one defect for about 100 O, and a uniform background cancels any charge. Its O are matched to the perfect film's by the least movement, which also names any vacant site, and a distance from the defect is from the nearest of that site and its H. r²SCAN and LAK are meta-GGAs, and HSE06 is a screened hybrid. A quadrupole coupling, as NMR sees it, is C_Q = eQV_zz/h, where V_zz is the largest principal value in size of the electric field gradient at the nucleus, with the atoms at rest and no spin. η is that tensor's asymmetry, from 0 to 1, and near 1 the sign of C_Q means little. Q is 2.85783 for ²H, −25.58 for ¹⁷O, 772 for ¹¹⁵In, 107 for ⁷¹Ga and 122 for ⁶⁷Zn, in mb (Pyykkö, Mol. Phys. 116, 1328, 2018), the last good to 8%. The cores are frozen, so their polarisation is left out. The atoms described are any H, any hydroxyl's O, the nearest metal to any H on metal and, where electrons are trapped, the nearby metal or pair of metals whose spheres gain most s electrons in r²SCAN. Beside an H, those must also match the metals that hold the electrons in our DFT code. If that leaves no O or no metal, the most changed one is added, which is that within 4 Å whose 1s level the defect moves most, up or down. In, Ga and Zn count as bonded to O within 2.65, 2.35 and 2.5 Å, and to H within 2.45, 2.2 and 2.25, and H to O within 1.3.", "film's_making": "The film is modelled by 8 cubic, periodic and stoichiometric cells of 174 atoms, with no surface and no hydrogen of their own. A learned potential cooled each from a melt, at 10 K/ps from 1,900 to 700 K, at no pressure. r²SCAN relaxed the cells to zero pressure, though a cube keeps a shear stress of about 1 GPa, and aged them: it put a vacancy (neutral, and +2) or a proton at each O, or a hydride beside each metal atom, relaxed, undid that and relaxed again, and kept any form that was over 0.04 eV lower with no O–O or metal–metal bond. A wider search can still find lower ones. A sputtered or ALD film isn't made so, and its structure may differ.", "known_errors": "Against PySCF's r²SCAN with all electrons in 11 small molecules, the gradients at In, Ga and Zn were on average 10 to 12% too small with the usual potentials, and 2 to 4% with semicore ones, which free the next s and p shells. With either they were about 4% too small at O, and 3% too large at H. In four cells of amorphous InGaZnO₄, semicore potentials raised In's by 10%, Ga's by 9% and Zn's by 4%. No value here is corrected for that. In five defects' cells with the usual potentials, a cutoff of 600 eV or four k-points moved an element's in r²SCAN by under 1% on average. No larger cell was tried, and no second code has repeated a film.", "lab_check": "Against seven measured couplings of Zn, Ga and O in crystalline oxides and hydroxides, r²SCAN's median miss was 20%, which misses our bar of 15%, LAK's 20% and HSE06's 18%. r²SCAN's were 20 to 26% too small at three Ga, 43% at the one Zn, and up to 17% too large at three O. With semicore potentials, which we tried afterwards, its median miss was 18%. We found none at In or H, or in a film.", "series": "Quadrupole couplings: single H atoms in oxygen vacancies in amorphous In–Ga–Zn oxide (In:Ga:Zn = 2:3:1)", "cell": {"name": "cell 2, site 158", "atoms_with_no_defect": "In24 Ga36 Zn12 O102", "side_Å": 12.98, "film's_density_g/cm³": 5.81}, "charge": "+1", "hydrogen_is": "H on metal", "metals_about_the_vacant_site_in_the_perfect_film": "In2Ga", "atoms_within_4_Å_of_the_defect_or_described_below,_by_their_numbers_in_this_cell,_xyz_in_Å": "the vacant site: -0.14 -0.23 0.35; H 173: 0.00 0.00 0.00; Ga 43: -1.21 1.05 -0.01; In 1: 1.85 -0.03 -0.41; O 78: 1.80 -0.73 1.62; O 97: -2.58 -0.12 0.51; O 127: 1.12 -1.34 -2.05; O 150: -1.85 0.91 -1.76; O 133: -0.66 2.64 0.62; O 131: 0.89 1.61 2.76; O 72: 2.34 1.58 -1.58; In 23: 0.22 -0.14 3.67; O 146: 1.56 -3.24 0.22; In 4: -3.04 -0.81 -1.57; O 151: -1.15 -3.52 -0.40; O 89: -1.82 -0.17 3.50; Ga 35: 2.59 0.84 2.46; O 154: 3.36 1.29 0.82; O 160: 3.31 -1.64 -0.66; Ga 25: 2.93 -2.28 1.19; O 145: -0.10 3.00 -2.54; Ga 30: 2.03 -2.99 -1.55; Zn 65: -0.88 -3.05 -2.36", "about_this_form": ["The perfect film here is a lower form of the cell, to which the search for this defect led."], "nuclei": [{"nucleus": "²H of atom 173", "is": "an H on metal", "neighbours_(and_how_many_O_each_metal_has)": "Ga at 1.60 Å (3 O), In at 1.89 Å (5 O); nearest O at 2.53 and 2.63 Å", "C_Q_MHz": {"r²SCAN": 0.095, "LAK": 0.099, "HSE06": 0.097}, "η": {"r²SCAN": 0.15, "LAK": 0.14, "HSE06": 0.15}}, {"nucleus": "¹⁷O of atom 97", "is": "the most changed O within 4 Å", "neighbours_(and_how_many_O_each_metal_has)": "Ga at 1.81 Å (4 O), Ga at 1.87 Å (3 O), In at 2.24 Å (5 O)", "from_the_defect_Å": 2.45, "in_the_perfect_film": "Ga at 1.78 Å (4 O), Ga at 1.89 Å (4 O), In at 2.17 Å (5 O)", "moved_from_there_Å": 0.17, "in_the_perfect_film_in_r²SCAN": {"C_Q_MHz": 5.5, "η": 0.23}, "C_Q_MHz": {"r²SCAN": 5.59, "LAK": 5.29, "HSE06": 5.71}, "η": {"r²SCAN": 0.36, "LAK": 0.33, "HSE06": 0.38}}, {"nucleus": "⁷¹Ga of atom 43", "is": "the nearest metal to an H on metal", "neighbours": "O at 1.79, 1.87 and 1.87 Å; H at 1.60 Å; nearest metal In at 3.04 Å", "from_the_defect_Å": 1.6, "in_the_perfect_film": "O at 1.80, 1.81, 1.85 and 1.89 Å; nearest metal In at 3.01 Å", "moved_from_there_Å": 0.14, "in_the_perfect_film_in_r²SCAN": {"C_Q_MHz": 24.5, "η": 0.6}, "C_Q_MHz": {"r²SCAN": -21.0, "LAK": -21.1, "HSE06": -22.3}, "η": {"r²SCAN": 0.77, "LAK": 0.76, "HSE06": 0.71}}], "other_atoms_within_4_Å": {"columns": "the atom (and its neighbours), its distance from the defect in Å, C_Q in MHz in the perfect film in r²SCAN, the same here in r²SCAN, LAK and HSE06, and η here in r²SCAN", "rows": ["In 1 (5 O and 1 H, was 6 O) 1.89 -174 -189 -186 -201 0.18", "O 78 (InGa2, was In2Ga2) 2.37 -3.10 -2.46 -2.33 -2.59 0.80", "O 127 (InGa2) 2.70 2.74 3.06 2.91 3.18 0.54", "O 150 (InGa2) 2.71 5.09 5.26 4.79 5.54 0.28", "O 133 (InGa2) 2.79 5.34 5.40 4.94 5.67 0.72", "O 131 (InGa2) 3.20 6.02 6.34 5.96 6.56 0.46", "O 72 (In2Ga) 3.24 4.42 4.41 3.94 4.71 0.69", "In 23 (5 O) 3.34 -290 346 340 367 0.46", "O 146 (Ga3) 3.46 5.52 5.57 5.18 5.79 0.17", "In 4 (5 O) 3.52 -217 -238 -236 -250 0.42", "O 151 (InGaZn) 3.52 5.12 5.11 4.73 5.27 0.75", "O 89 (In2Zn) 3.57 3.86 3.92 3.61 4.11 0.24", "Ga 35 (5 O) 3.61 -15.9 21.4 21.5 22.1 0.68", "O 154 (In2GaZn) 3.69 -2.76 -2.66 -2.48 -2.82 0.80", "O 160 (In2Ga2) 3.76 -2.25 -2.34 -2.19 -2.46 0.92", "Ga 25 (6 O) 3.78 8.8 5.1 5.2 5.2 0.82", "O 145 (InGa2) 3.93 5.77 5.78 5.42 5.99 0.15", "Ga 30 (5 O) 3.93 16.7 14.1 14.1 14.5 0.34", "Zn 65 (4 O) 3.95 -20.5 -20.8 -21.1 -21.7 0.81"]}, "run_times": ["r²SCAN ground state, with core levels and field gradients, in VASP, 2 runs (174 atoms): 628 to 744 s each on 16 vCPUs (AMD EPYC).", "LAK ground state, with core levels and field gradients, in VASP (174 atoms): 994 s on 16 vCPUs (Intel Xeon).", "HSE06 ground state, with core levels and field gradients, in VASP (174 atoms): 2,650 s on 16 vCPUs (AMD EPYC)."]}